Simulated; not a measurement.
{"formula": "SrLa3MgAlO8", "space_group": "Amm2", "property": "Seebeck coefficient against doping and temperature", "of": {"carriers": "holes"}, "method": {"name": "Boltzmann equation at a constant relaxation time, on r²SCAN's bands with spin–orbit coupling", "program": "The DFT code and BoltzTraP2 26.3.1", "known_error": "In our only tests with gaps over 1 eV in r²SCAN, on three oxides and TiCoSb, whose gaps reach 2.2 eV, it fell short of all 14 measured coefficients, typically by a third."}, "notes": ["BoltzTraP2 interpolated the bands from 231 k-points that symmetry leaves distinct, and misses further points near the edges by about 1 meV.", "Each mass is that of one parabolic band with as many holes and the same conductivity or Seebeck coefficient.", "The values without an axis are for grains of all orientations side by side.", "While one sign of carrier conducts, the coefficient depends on how the relaxation time changes with energy, and not on its length. The second set of values has scattering in proportion to the density of states, which in doped crystals missed measurements by more, nearly always falling short, and sometimes had the wrong sign.", "Doping only moves the Fermi level in the static crystal's bands, which is crude at 10²¹ per cm³. Phonon drag and polarons are left out, and whether the crystal can be so doped or so heated isn't calculated.", "The remaining notes are on the crystal's structure and ground state.", "The gap in r²SCAN is typically 20 to 30% too narrow, by our tests."], "caution": "Some of these results are doubtful; see the notes after them.", "structure": {"cell": {"a": 5.396, "b": 5.415, "c": 12.601}, "sites": [["Sr", "2a", 0, 0, 0], ["La", "2a", 0, 0, 0.2799], ["La", "2b", 0.5, 0, 0.5041], ["La", "2b", 0.5, 0, 0.7825], ["Mg", "2b", 0.5, 0, 0.1374], ["Al", "2a", 0, 0, 0.6434], ["O", "2a", 0, 0, 0.4734], ["O", "2a", 0, 0, 0.8037], ["O", "2b", 0.5, 0, 0.3171], ["O", "2b", 0.5, 0, 0.968], ["O", "8f", 0.2435, 0.2397, 0.6443]], "relaxed_in": "r²SCAN", "starting_structure": "a calculated one from the Materials Project"}, "values": {"net_doping_per_cm3": [1e+18, 1e+19, 1e+20, 1e+21], "seebeck_coefficient_microvolt_per_K": {"300 K": [701, 502, 305, 118], "600 K": [774, 576, 378, 185], "900 K": [823, 625, 427, 233]}, "seebeck_coefficient_with_scattering_by_density_of_states_microvolt_per_K": {"300 K": [657, 459, 266, 90], "600 K": [731, 532, 335, 140], "900 K": [774, 576, 378, 182]}, "seebeck_coefficient_by_axis_microvolt_per_K": {"a": {"300 K": [689, 491, 295, 124], "600 K": [809, 611, 414, 233], "900 K": [877, 678, 481, 289]}, "b": {"300 K": [725, 527, 331, 152], "600 K": [825, 627, 429, 238], "900 K": [876, 678, 480, 284]}, "c": {"300 K": [699, 500, 303, 110], "600 K": [752, 554, 356, 156], "900 K": [784, 586, 388, 188]}}, "conductivity_over_relaxation_time_1e18_per_ohm_m_s": {"300 K": [0.014, 0.14, 1.4, 13], "600 K": [0.012, 0.12, 1.2, 11], "900 K": [0.0098, 0.098, 0.97, 9.2]}, "conductivity_over_relaxation_time_by_axis_1e18_per_ohm_m_s": {"a": {"300 K": [0.0062, 0.062, 0.61, 5.3], "600 K": [0.0056, 0.056, 0.56, 5.5], "900 K": [0.0057, 0.057, 0.57, 5.7]}, "b": {"300 K": [0.0055, 0.055, 0.55, 6.0], "600 K": [0.0063, 0.063, 0.64, 6.7], "900 K": [0.0066, 0.067, 0.67, 6.8]}, "c": {"300 K": [0.031, 0.31, 3.1, 29], "600 K": [0.024, 0.24, 2.4, 21], "900 K": [0.017, 0.17, 1.7, 15]}}, "fermi_level_below_the_valence_band_top_eV": {"300 K": [-0.15, -0.09, -0.02, 0.06], "600 K": [-0.35, -0.23, -0.11, 0.03], "900 K": [-0.58, -0.4, -0.22, -0.03]}, "conductivity_mass_in_electron_masses": {"300 K": [2.0, 2.0, 2.0, 2.1], "600 K": [2.3, 2.3, 2.4, 2.5], "900 K": [2.9, 2.9, 2.9, 3.1]}, "seebeck_mass_in_electron_masses": {"300 K": [5.0, 5.0, 4.9, 4.4], "600 K": [4.4, 4.4, 4.4, 4.2], "900 K": [4.3, 4.3, 4.3, 4.2]}, "highest_power_factor_over_relaxation_time_1e10_W_per_m_K2_s": {"300 K": 20, "600 K": 38, "900 K": 50}, "doping_at_that_power_factor_per_cm3": {"300 K": 5e+20, "600 K": 1e+21, "900 K": 1e+21}, "seebeck_coefficient_at_that_power_factor_microvolt_per_K": {"300 K": 165, "600 K": 185, "900 K": 233}, "gap_of_these_bands_eV": 3.19}, "ground_state": {"method": "r²SCAN", "program": "dft", "energy_above_hull_meV_per_atom": 5, "magnetic_order": "none"}, "notes_on_the_results": {"notes": ["The bands have a gap of 3.19 eV, against a gap of 3.20 eV without spin–orbit coupling. r²SCAN puts empty f bands too low and filled ones too high, so these results would be unreliable if the narrow f bands of La lay near a band edge, which this calculation doesn't tell.", "Within 0.3 eV of their top, the valence bands have maxima at a point near k = (0.22, 0.19, 0) (2 valleys, in one spin–orbit branch), at a point near k = (0.21, 0.19, 0) (2 valleys, in one spin–orbit branch, 0.02 eV lower), at Γ (one valley, 0.10 eV lower), at the zone-boundary point k = (0, 0, 1) (one valley, 0.15 eV lower) and further off at other points. Here k is in the reciprocal axes of the conventional cell. Valleys with a barrier of under 15 meV between them count as one. Where the coupling parts the spins, a valley that is named for a point may lie beside it.", "The highest power factor is sought among the dopings of 10¹⁷ to 10²¹ per cm³ that give the coefficient the carriers' own sign, and leave the Fermi level within 0.5 eV of the gap. At 600 and 900 K it is still rising at one of those limits."]}, "run_times": {"this_property": ["r²SCAN+SOC single point with band energies, 3 runs (14 atoms, 75 k-points): from 12 s (bands at 42 k-points) to 31 s (bands at 170 k-points) on 16 vCPUs, summing to 72 s.", "BoltzTraP2, band interpolation and Boltzmann transport (14 atoms, 22 bands, 231 irreducible k-points): 8 s on 4 vCPUs (AMD EPYC).", "BoltzTraP2, band interpolation and search for valleys (14 atoms, 22 bands, 231 irreducible k-points): 3 s on 4 vCPUs (AMD EPYC).", "Together these used 20 vCPU-minutes."]}}